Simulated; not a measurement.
{"formula": "Ta3GaC", "space_group": "Cmcm", "property": "Bader charges", "method": {"name": "r²SCAN, with Bader's analysis of the density", "program": "our DFT code", "known_error": "In our tests on over 100 crystals, our DFT code's and VASP's mean charges of an element differed by 0.01 e in the median, and by about 0.3 e at most, in perchlorates, where our DFT code's match a calculation with all the electrons."}, "notes": ["A Bader charge is not an oxidation state: in a salt it's usually smaller, and in an alloy it also counts how the atoms share the space.", "Our own script averages the atoms' charges, and gives any maximum of the density on a bond between two like atoms of a non-metal or metalloid to those atoms.", "Electrons between the atoms, as in an electride, count as an atom's unless the density has a maximum there.", "The values leave out spin–orbit coupling."], "values": {"mean_charges_e": {"Ta": 1.07, "Ga": -1.16, "C": -2.05}, "mean_basin_volumes_Å3": {"Ta": 14.8, "Ga": 17.3, "C": 11.2}}, "structure": {"cell": {"a": 3.227, "b": 10.804, "c": 8.364}, "sites": [["Ta", "4c", 0, 0.0491, 0.25], ["Ta", "8f", 0, 0.3664, 0.0503], ["Ga", "4c", 0, 0.7427, 0.25], ["C", "4a", 0, 0, 0]], "relaxed_in": "r²SCAN", "starting_structure": "a calculated one from the Alexandria database"}, "ground_state": {"method": "r²SCAN", "program": "our DFT code", "energy_above_hull_meV_per_atom": 4, "magnetic_order": "none"}, "run_times": {"this_property": ["Our DFT code, r²SCAN single point with Bader charges (10 atoms, 600 k-points): 27 s on 4 vCPUs (AMD EPYC)."]}}